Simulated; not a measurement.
{"formula": "ScFe2B2", "space_group": "I4/mmm", "property": "optical response and colour of a metal", "method": {"name": "r²SCAN", "program": "dft", "known_error": "In our tests on 21 metals, its reflectance near 633 nm missed the measured one by 4 percentage points in the median, but by 19 to 28 in copper, TiN and AuAl₂, and in an earlier test by 38 in VN."}, "notes": ["The spectrum is that of independent particles, without local fields or spin–orbit coupling. The free electrons' damping isn't calculated, but taken as 0.1 eV. The transitions between bands are smeared by 0.1 eV, and their lifetimes, which would smooth peaks and dips, are left out.", "A reflectance is a flat surface's at normal incidence, and the colour is that of its mirror reflection in daylight. They and ε are means over polarisations. The film is free-standing and has that mean ε, and the sunlight is AM1.5G. The sphere is far smaller than the wavelength, and a value for a range is a mean over photon energy.", "These are the figures of the magnetic order that is given, and can change much with that order. The plasma energy and colour can be far off if the moments are false.", "The lowest plasmon is taken as the first energy at which ε₁ rises through zero with an ε₂ under 2, or under 5 if that zero is sharp. The strongest peak of energy loss can lie far higher. Over 8 eV ε₁ often grazes zero, so the plasmon can be many eV wide, and another zero could have counted. Its energy hasn't been tested against measurement.", "The remaining notes are on the crystal's structure and ground state.", "r²SCAN puts the magnetic metals Cr, Fe and Co too low in energy beside many of their compounds, so one that has been made can seem unstable, most of all where that element is among its competing phases.", "r²SCAN can give a metal moments that are too large, or that the real one lacks, and can choose the wrong order."], "caution": "The crystal's structure or ground state is in some doubt; see the notes after the results.", "values": {"unscreened_plasma_energy_of_free_electrons_eV": 4.4, "least_unscreened_plasma_energy_over_polarisations_eV": 4.35, "polarisation_of_plasmon_and_onset": "none, as they are those of the mean ε", "lowest_plasmon_eV": 19.81, "interband_onset_eV": null, "reflectance_percent": {"450 nm": 53, "550 nm": 55, "633 nm": 59, "650 nm": 59}, "permittivity_at_633_nm": {"ε1": -1.7, "ε2": 25}, "interband_ε2": {"0.5 eV": 41, "0.75 eV": 43, "1 eV": 32, "1.25 eV": 30, "1.5 eV": 25, "2 eV": 24, "3 eV": 15, "5 eV": 7.2}, "plasmonic_quality_−ε1/ε2_at_633_nm": 0.07, "colour_CIELAB": {"L*": 79, "a*": 2, "b*": 2, "C*": 3}, "sunlight_absorbed_by_an_opaque_piece_percent": 41, "daylight_through_a_10_nm_film_percent": 21, "width_of_hyperbolic_range_eV": 0.0, "absorption_of_a_small_sphere_in_water_um2_per_um3": {"400 to 700 nm": 14, "700 to 1350 nm": 4.7}, "mean_interband_ε2_from_800_to_2500_nm": 34}, "structure": {"cell": {"a": 3.377, "c": 9.128}, "sites": [["Sc", "2a", 0, 0, 0], ["Fe", "4d", 0, 0.5, 0.25], ["B", "4e", 0, 0, 0.3994]], "relaxed_in": "r²SCAN", "starting_structure": "a calculated one from the Open Quantum Materials Database"}, "ground_state": {"method": "r²SCAN", "program": "dft", "energy_above_hull_meV_per_atom": 61, "magnetic_order": "ferromagnetic", "kind_of_order_is_decided_in_this_method": false}, "notes_on_the_results": {"notes": ["The free electrons' plasma energy is 4.40 eV (4.3 across c and 4.5 along c). The mean ε₁ first rises through zero at 1.11 eV, but with an ε₂ of 30 that is too damped to count as a plasmon. The lowest zero that is sharp, or has little loss, is the plasmon at 19.81 eV.", "Up to 8 eV, the mean ε₂ of the transitions between bands has a local peak of 43 at 0.7 eV. It is already over 1 at 0.3 eV, the lowest energy that is looked at, so no onset is given. A clear window, in which it stays under 1 just above the plasmon, is looked for only where the plasmon lies under 5 eV.", "The absorption of a small sphere of it in water has no strong, clear peak between 0.5 and 5 eV, but rises to 67 μm² per μm³ by 5 eV. The sphere's plasmon needs ε₁ near −3.5 and a small ε₂.", "From 0.85 eV to 1.92 eV, ε₁ is negative for one polarisation and positive for another, and that is the widest of several such stretches. But to count as hyperbolic it has to be larger in size than ε₂ in both, and no such range is 0.05 eV wide. Within that stretch it comes nearest at 1.16 eV, where ε is 8.7 + 30i across c and −13 + 32i along c.", "The remaining notes are on the crystal's structure and ground state.", "The magnetic order is undecided, since the lowest states are too close to rank with confidence."]}, "run_times": {"this_property": ["r²SCAN single point with independent-particle optics (5 atoms, 1,728 k-points, 61 bands, k·p interpolation between the k-points, spin-polarised): 1.9 min on 4 vCPUs (Intel Xeon)."]}}